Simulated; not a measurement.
{"formula": "Na2Gd2Ti3O10", "space_group": "I4/mmm", "property": "band gap", "method": {"name": "HSE06, without phonons or spin–orbit coupling", "program": "dft", "known_error": "In our tests on 25 oxides of early transition metals to which it gave 2 to 4 eV, HSE06 missed the measured gap, mostly an edge of absorption, by 0.4 eV on average, and was usually too wide."}, "notes": ["Whether the gap is direct is judged in the zone of the magnetic cell, which is twice as large as the crystal's primitive cell and folds its bands.", "HSE06 with spin–orbit coupling isn't set up here for magnets.", "The remaining notes are on the crystal's structure and ground state.", "r²SCAN can choose the wrong magnetic order, or give one to a crystal that really has none."], "structure": {"cell": {"a": 3.796, "c": 28.355}, "sites": [["Na", "4e", 0, 0, 0.2878], ["Gd", "4e", 0, 0, 0.4245], ["Ti", "2a", 0, 0, 0], ["Ti", "4e", 0, 0, 0.146], ["O", "4c", 0, 0.5, 0], ["O", "4e", 0, 0, 0.0675], ["O", "4e", 0, 0, 0.2077], ["O", "8g", 0, 0.5, 0.1306]], "relaxed_in": "r²SCAN", "starting_structure": "a calculated one from the Materials Project"}, "values": {"band_gap_eV": 3.67, "gap_type": "direct", "least_direct_gap_eV": 3.67, "band_gap_with_spin_orbit_eV": null}, "ground_state": {"method": "r²SCAN", "program": "dft", "energy_above_hull_meV_per_atom": 77, "band_gap_eV": 2.57, "magnetic_order": "antiferromagnetic"}, "run_times": {"this_property": ["HSE06 single point with band energies (34 atoms, 20 k-points, bands at 4 k-points, spin-polarised): 2.1 min on 16 vCPUs (AMD EPYC)."]}}